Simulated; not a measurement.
{"formula": "CrPd6Au2", "space_group": "P4_2/mnm", "property": "magnetic ground state among collinear orders", "method": {"name": "r²SCAN", "program": "dft", "known_error": "On metals of V to Ni other than oxides and halides in our tests, it told rightly whether a magnet has a net moment or is an antiferromagnet in 82 of 96, made strong magnets' net moments 14% too large on average, and gave moments to 13 of 22 that have no magnetic order. Its competing phases and elements may have used any of our builds. Put on one zero, their energies agreed within 0.13 meV per atom in nine of ten, but about one magnetic run in fifty ended in another state."}, "notes": ["The moments are spins alone, and a site's is that within a sphere whose radius is about 0.4 of its atom's shortest bond.", "A label such as Pd2 counts that element's sites, in the structure's order.", "The values with spin–orbit coupling rest on a further run, with no atom moved and the spins started along c. All the others leave it out.", "r²SCAN puts the magnetic metals Cr, Fe and Co too low in energy beside many of their compounds, so one that has been made can seem unstable, most of all where that element is among its competing phases.", "Plain r²SCAN's moments in the antiferromagnetic metals that we tested were about right where the measured ones are large, but 1 to 2 μB too high where those are about 2 μB or less. Plain r²SCAN also gives moments, small or large, to many metals that have no magnetic order."], "caution": "Some of these results are doubtful; see the notes after them.", "values": {"magnetic_order": "antiferromagnetic", "kind_of_order_is_decided_in_this_method": true, "net_moment_μB_per_formula_unit": 0.0, "site_moments_μB": {"Cr": [3.42, -3.42], "Pd2": [0.04, -0.04]}, "with_spin_orbit": {"sizes_of_spin_moments_μB": {"Cr": 3.42}}, "without_it_on_the_same_k_points": {"sizes_of_spin_moments_μB": {"Cr": 3.43}}, "list_of_orders": [{"order": "the ground state's order (spins opposed in all of the Cr–Cr pairs at 3.98 Å and half at 6.23 Å)", "energy_meV_per_magnetic_atom": -24}, {"order": "spins opposed in none of the Cr–Cr pairs at 3.98 Å and all at 6.23 Å", "energy_meV_per_magnetic_atom": -9.7}, {"order": "parallel spins", "energy_meV_per_magnetic_atom": 0}, {"order": "spins opposed in none of the Cr–Cr pairs at 3.98 Å and half at 6.23 Å", "energy_meV_per_magnetic_atom": 2.7}]}, "structure": {"cell": {"a": 8.352, "c": 3.976}, "sites": [["Cr", "2a", 0, 0, 0], ["Pd", "4f", 0.3365, 0.3365, 0], ["Pd", "8i", 0.0011, 0.3316, 0], ["Au", "4g", 0.3326, 0.6674, 0]], "relaxed_in": "r²SCAN", "starting_structure": "a guess, made by putting other elements into another crystal's structure, and relaxing or resizing it with learned potentials"}, "ground_state": {"method": "r²SCAN", "program": "dft", "energy_above_hull_meV_per_atom": 4}, "notes_on_the_results": {"notes": ["By their coarse meshes of k-points, the list's energies can be several meV off.", "Spins are opposed in all of the Cr–Cr pairs at 3.98 Å. The spins form (001) layers 2.0 Å apart, two up and two down.", "This is the lowest state found from four collinear starts. The list's distances and energies, per Cr, are from rougher runs with fewer k-points, on the structure relaxed from parallel spins. With the two compared states relaxed and with the full k-points, this state lies 25 meV per Cr below parallel spins."]}}